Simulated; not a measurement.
{"formula": "Ti2Ta4Nb5", "space_group": "P-1", "property": "electric field gradients and quadrupole couplings", "method": {"name": "r²SCAN", "program": "dft", "known_error": "In our tests on 74 crystals, 83 quadrupole couplings of various elements lay typically 10% from the measured ones, and within 25% four times in five, though small ones can be far off."}, "notes": ["The gradients are for atoms at rest. Vzz is the tensor's principal value of largest size. A coupling is the size of eQVzz/h, for the isotope's tabulated quadrupole moment Q (Stone, IAEA, INDC(NDS)-0833, 2021). A site's number counts its element's sites in the structure's order.", "Spin–orbit coupling is left out, which can move the gradients at and beside Ta. In our tests it moved some heavy elements' by next to nothing, and Bi's in Bi₂Se₃ by over half."], "caution": "Some of these results are doubtful; see the notes after them.", "values": {"sites": {"Ti": {"Vzz_1e21_V_per_m2": -1.4, "asymmetry": 0.76, "isotope": "49Ti", "quadrupole_coupling_size_MHz": 8.38, "highest_NQR_line_MHz": 1.69}, "Ta1": {"Vzz_1e21_V_per_m2": 4.93, "asymmetry": 0.25, "isotope": "181Ta", "quadrupole_coupling_size_MHz": 378, "highest_NQR_line_MHz": 80.5}, "Ta2": {"Vzz_1e21_V_per_m2": 5.33, "asymmetry": 0.76, "isotope": "181Ta", "quadrupole_coupling_size_MHz": 408, "highest_NQR_line_MHz": 82.1}, "Nb1": {"Vzz_1e21_V_per_m2": -2.13, "asymmetry": 0.9, "Vzz_axis": "at 73° to its shortest bond (to Nb)", "isotope": "93Nb", "quadrupole_coupling_size_MHz": 16.5, "highest_NQR_line_MHz": 2.56}, "Nb2": {"Vzz_1e21_V_per_m2": -1.47, "asymmetry": 0.95, "Vzz_axis": "at 39° to its shortest bond (to Nb)", "isotope": "93Nb", "quadrupole_coupling_size_MHz": 11.4, "highest_NQR_line_MHz": 1.75}, "Nb3": {"Vzz_1e21_V_per_m2": -2.96, "asymmetry": 0.51, "Vzz_axis": "at 19° to its shortest bond (to Ta)", "isotope": "93Nb", "quadrupole_coupling_size_MHz": 22.9, "highest_NQR_line_MHz": 3.74}}}, "structure": {"cell": {"a": 2.836, "b": 7.192, "c": 9.775, "alpha": 92.99, "beta": 95.62, "gamma": 97.42}, "sites": [["Ti", "2i", 0.3874, 0.2755, 0.8177], ["Ta", "2i", 0.1142, 0.8188, 0.4521], ["Ta", "2i", 0.1591, 0.6354, 0.9096], ["Nb", "1a", 0, 0, 0], ["Nb", "2i", 0.2821, 0.4543, 0.3642], ["Nb", "2i", 0.4326, 0.0907, 0.2717]], "relaxed_in": "r²SCAN", "starting_structure": "a calculated one from the Alexandria database"}, "ground_state": {"method": "r²SCAN", "program": "dft", "energy_above_hull_meV_per_atom": 24, "magnetic_order": "none"}, "notes_on_the_results": {"notes": ["At Nb1, a coarser mesh of k-points changes the gradient by 6%.", "At Nb2, a coarser mesh of k-points changes the gradient by 10%.", "At Nb3, a coarser mesh of k-points changes the gradient by 5%.", "By Löwdin's projections, Nb1's d orbitals hold 4.47 electrons, and dxy + dx²−y² − (dxz + dyz)/2 − dz² is −0.02, with z along the axis of Vzz; Nb2's d orbitals hold 4.45 electrons, and dxy + dx²−y² − (dxz + dyz)/2 − dz² is +0.02, with z along the axis of Vzz; Nb3's d orbitals hold 4.44 electrons, and dxy + dx²−y² − (dxz + dyz)/2 − dz² is +0.01, with z along the axis of Vzz. These counts move charge from anions to cations, so they compare only between sites with like neighbours, and to about 0.03 electron. A positive imbalance makes Vzz more positive, but uneven p orbitals, which aren't counted, often outweigh it.", "At Ti, Ta1 and Ta2, a coarser mesh of k-points may change the gradient by up to a quarter, or by 0.04 × 10²¹ V/m² where it is small.", "Where the asymmetry is near 1, Vzz's sign and axis say little."]}, "run_times": {"this_property": ["r²SCAN single point with electric field gradients, 2 runs (11 atoms): 21 s (510 k-points) and 28 s (1,056 k-points) on 16 vCPUs (AMD EPYC).", "r²SCAN single point (11 atoms, 510 k-points): 32 s on 16 vCPUs (AMD EPYC).", "Together these used 22 vCPU-minutes."]}}